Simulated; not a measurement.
{"formula": "AsP5", "space_group": "Cm", "property": "point defect", "of": {"defect": "P vacancy", "site": ["P", "2a", 0.0369, 0, 0.4886]}, "method": {"name": "DD-RSH-CAM supercell at one k-point, with the atoms held where r²SCAN+rVV10 left them after a search in PBEsol, and corrected for its size", "program": "VASP 6.6.1, with our DFT code for the band gap and the permittivities, and pydefect 0.10.1 for the correction"}, "notes": ["Only the nearest neighbours are listed, so longer bonds may be left out.", "A shallow level's depth isn't the hybrid's own, since the model takes its mass and permittivity from the study in r²SCAN."], "caution": "Some of these results are doubtful; see the notes after them.", "structure": {"cell": {"a": 10.765, "b": 3.351, "c": 8.118, "beta": 121.87}, "sites": [["As", "2a", 0, 0, 0], ["P", "2a", 0.0369, 0, 0.4886], ["P", "2a", 0.2589, 0, 0.1387], ["P", "2a", 0.4263, 0, 0.7675], ["P", "2a", 0.6025, 0, 0.701], ["P", "2a", 0.7919, 0, 0.3449]], "relaxed_in": "r²SCAN+rVV10", "starting_structure": "a calculated one from the Alexandria database"}, "values": {"host_band_gap_eV": 0.72, "stable_charges": [0, -1], "transition_levels": [{"charges": "0/-1", "above_valence_band_eV": 0.05, "below_conduction_band_eV": 0.67, "kind": "shallow acceptor"}]}, "ground_state": {"method": "r²SCAN+rVV10", "program": "our DFT code", "energy_above_hull_meV_per_atom": 30, "magnetic_order": "none"}, "notes_on_the_results": {"notes": ["Those differ slightly, which adds to the error of any difference between the runs, and can by itself fail a check.", "Charges from +3 to −1 were calculated, in a supercell of 48 atoms whose images lie 10.5 Å apart. There, at one mean-value k-point, away from Γ, VASP relaxed 13 defect structures with PBEsol, and then, with r²SCAN+rVV10, the best at each charge that the defect held. A relaxation stops, often at its first step in the second functional, once it is predicted to gain under 4 meV more in the first or 8 meV in the second, and that gain is counted. One that runs out of steps may have up to 50 meV left. The size correction (after Kumagai and Oba) uses a static permittivity of 8.3 to 12.9 by axis, from our DFT code's perturbation theory with r²SCAN. That functional gives this crystal a direct gap of only 0.41 eV, so the permittivity is a rough one, from a coarse k-mesh that avoids the points of high symmetry. Of three sites it is on the one that is lowest at a charge of +1, by 0.03 and 0.08 eV in PBEsol. Its other charges were started only there, and on another site its levels may differ. Of the five sites that P has, only three were calculated.", "VASP then ran DD-RSH-CAM on two of the defect's structures and on the perfect cell, with the atoms held. Those are the states that were stable in r²SCAN or might become so, and the hybrid hasn't tested any other charge. The valence-band top is the perfect cell's highest level, moved by r²SCAN's step from its k-point to the true top, and the gap of 0.7 eV is DD-RSH-CAM's by our DFT code. DD-RSH-CAM's share of exact exchange falls from 100% at short range to 8% at long range, which is the inverse of the crystal's electronic permittivity, and is half way between at 0.4 Å.", "As the Fermi level rises through the gap, the defect's charge goes from 0 to −1. (0/−1) is shallow: no deeper state of its hole was found, and a hydrogen-like model with a calculated band mass of 0.46 free-electron masses binds it by roughly 0.053 eV. No positive state was found to be stable in the gap.", "Counting from the valence-band top, the study from r²SCAN+rVV10's energies, in HSE06's gap of 0.8 eV, has (0/−1) shallow, about 0.053 eV from the valence-band top by a hydrogen-like model.", "At a charge of −1, one P atom nearby moves 1.0 Å, to lie between two empty sites, and then has 3 P at 2.28 to 2.45 Å.", "The remaining notes are on the crystal's structure and ground state.", "In r²SCAN+rVV10, a gap as narrow as this crystal's is often half the real one, or less."], "on_the_method": {"known_error": "This sort of defect wasn't checked systematically, but donors' levels deeper than 0.1 eV were 0.4 eV from measured ones on average, and anion vacancies' 0.2 eV."}}, "run_times": {"this_property": ["Our DFT code, r²SCAN DFPT permittivity and Born charges with their ground state (6 atoms, 300 k-points, further k-points of its own for the field's response): 51 s on 16 vCPUs (AMD EPYC).", "Our DFT code, RPA@r²SCAN dielectric matrix at one q-point with its ground state (6 atoms, 5 k-points, 1,116 empty bands, 150 eV screening cutoff): 12 s on 16 vCPUs (AMD EPYC).", "Our DFT code, DD-RSH-CAM single point (6 atoms, 135 k-points): 73 s on 16 vCPUs (Intel Xeon).", "Our DFT code, DD-RSH-CAM's screened stand-in single point with band energies (6 atoms, 135 k-points, bands at 6 k-points): 84 s on 16 vCPUs (AMD EPYC).", "Our DFT code, r²SCAN single point, 2 runs (6 atoms): 6 s (81 k-points) and 12 s (300 k-points) on 4 vCPUs (AMD EPYC).", "Our DFT code, r²SCAN single point with band energies (6 atoms, 200 k-points, bands at 285 k-points): 12 s on 16 vCPUs (AMD EPYC).", "Our DFT code, r²SCAN single point with band energies (6 atoms, 200 k-points, bands at 16 k-points): 11 s on 4 vCPUs (AMD EPYC).", "Our DFT code, HSE06 single point with band energies (6 atoms, 135 k-points, bands at 5 k-points): 1.9 min on 16 vCPUs (Intel Xeon).", "Our DFT code, r²SCAN single point with band energies (6 atoms, 144 k-points, bands at 4 k-points): 5 s on 4 vCPUs (AMD EPYC).", "Our DFT code, r²SCAN DFPT permittivity and Born charges with their ground state (6 atoms, 81 k-points): 38 s on 16 vCPUs (AMD EPYC).", "Our DFT code, r²SCAN DFPT Γ-point phonons with their ground state (6 atoms, 81 k-points): 2.4 min on 16 vCPUs (AMD EPYC).", "pydefect, finite-size charge corrections, 13 runs: 2 to 3 s each on 4 vCPUs (AMD EPYC), summing to 27 s.", "Its runs, timed or not, include those on the perfect crystal, and the semilocal search for the defect's structures."]}}